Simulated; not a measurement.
{"formula": "WFePd4", "space_group": "P4/mmm", "property": "altermagnetism and spin splitting", "method": {"name": "r²SCAN", "program": "dft", "known_error": "Its classing of a given order agreed with a second analysis for all 137 antiferromagnets in our tests, so it is as sure as the calculated order and structure."}, "notes": ["These values belong to the calculated collinear order, which may well not be the real one, and another order would have others.", "The values leave out spin–orbit coupling.", "The remaining notes are on the crystal's structure and ground state.", "r²SCAN puts the magnetic metals Cr, Fe and Co too low in energy beside many of their compounds, so one that has been made can seem unstable, most of all where that element is among its competing phases.", "r²SCAN can give a metal moments that are too large, or that the real one lacks, and can choose the wrong order."], "caution": "The crystal's structure or ground state is in some doubt; see the notes after the results.", "values": {"is_altermagnet": false, "largest_spin_moment_within_a_sphere_μB": 3.36}, "structure": {"cell": {"a": 2.752, "c": 11.566}, "sites": [["W", "1a", 0, 0, 0], ["Fe", "1d", 0.5, 0.5, 0.5], ["Pd", "2g", 0, 0, 0.3464], ["Pd", "2h", 0.5, 0.5, 0.167]], "relaxed_in": "r²SCAN", "starting_structure": "a calculated one from the Alexandria database"}, "ground_state": {"method": "r²SCAN", "program": "dft", "energy_above_hull_meV_per_atom": 35, "magnetic_order": "antiferromagnetic", "kind_of_order_is_decided_in_this_method": false}, "notes_on_the_results": {"notes": ["In the calculated order, spins are parallel out to 11.34 Å, and opposed in all of the Fe–Fe pairs at 11.57 Å and in none at 11.67 Å. The real crystal's pattern can be another.", "It isn't an altermagnet, since a translation takes one spin's atoms to the other's, which makes the two spins' bands the same at every k-point. None of the orders that were searched is one.", "The remaining notes are on the crystal's structure and ground state.", "The magnetic order is undecided, since the lowest states are too close to rank with confidence."]}}